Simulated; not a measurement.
{"formula": "Zr2Ti3Bi2", "space_group": "C2/m", "property": "magnetic moments under pressure", "method": {"name": "r²SCAN, from cells of slightly less and more volume with the shape and atoms relaxed, at 0 K", "program": "dft", "known_error": "In our tests of r²SCAN on three strongly magnetic metals, the net moment's fall with pressure was within 12% of the measured one in two of them, but three times too small in YFe₂, and in 29 crystals whose d ln m/d ln V was 1 or more, another meta-GGA found no magnetic order in half, and typically differed by a factor of two in the rest."}, "notes": ["The values leave out spin–orbit coupling.", "The remaining notes are on the crystal's structure and ground state.", "r²SCAN can give a metal moments that are too large, or that the real one lacks, and can choose the wrong order."], "caution": "The crystal's structure or ground state is in some doubt; see the notes after the results.", "structure": {"cell": {"a": 10.845, "b": 3.914, "c": 7.545, "beta": 107.75}, "sites": [["Zr", "4i", 0.4091, 0, 0.2645], ["Ti", "2a", 0, 0, 0], ["Ti", "4i", 0.1227, 0, 0.4416], ["Bi", "4i", 0.3171, 0, 0.8098]], "relaxed_in": "r²SCAN", "starting_structure": "a calculated one from the Alexandria database"}, "values": {"log_moment_slope_with_log_volume": 1.75, "hydrostatic_bulk_modulus_GPa": 92.4}, "ground_state": {"method": "r²SCAN", "program": "dft", "energy_above_hull_meV_per_atom": 78, "magnetic_order": "antiferromagnetic"}, "notes_on_the_results": {"notes": ["With 2% less and more volume (steps of 0.02 in ln V), and the shape and atoms relaxed, in the same magnetic order, the pressure changes by +1.93 and −1.76 GPa, which is a bulk modulus of 92.4 GPa. Each 1% of volume changes a by 0.36%, b by 0.34% and c by 0.36%, and the angles too.", "The integral of the spin density's size, which is 0.67 μB per atom, changes by −3.57% when squeezed and by +3.45% when stretched, so d ln m/d ln V is 1.75.", "The remaining notes are on the crystal's structure and ground state.", "In its magnetic order, a distortion shifts atoms by up to 0.02 Å, which is averaged out in the structure that is given."]}, "run_times": {"this_property": ["r²SCAN relaxation in a fixed cell, 9 runs (14 atoms, 336 k-points, spin-polarised): from 67 s to 5.3 min (both of those: 5 steps) on 16 vCPUs, summing to 25 min."]}}